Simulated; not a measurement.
{"material": "Ti₃Sb on H-terminated diamond(110)", "family": "contacts to diamond", "design": {"semiconductor": "diamond", "face": "(110)", "contact": "Ti3Sb", "termination": "H"}, "name": "Ti₃Sb on H-terminated diamond(110)", "semiconductor": "diamond", "semiconductor_face": "(110)", "contact": "Ti3Sb", "contact_structure": "relaxed from COD 1531827", "contact_space_group": "Pm-3n", "spin": "none, so any magnetic order is left out", "terminating_element": "H", "segregated_element": null, "method": "Periodic cells of alternating semiconductor and contact, each with two interfaces and its own orientation of the contact, which takes the strain. The learned potential PET-MAD chose each cell's endings and arrangement. Our DFT code then relaxed all but the semiconductor's middle in r²SCAN (PAW, 480 eV). A barrier joins r²SCAN's Fermi level to the bulk's HSE06 band edges through the electrostatic potential in that middle, with spin–orbit coupling in the valence edge. It and the interface energy are means of the cell's two interfaces. The interface energy is against the bulk semiconductor and the strained contact, whose strain energy is the learned potential's, at the chemical potentials given, which are in the middle of any range that is left free, and against the pure element for any added atoms. That with no reservoir has each cell at the potentials that favour it least, of those that the two crystals allow. A relaxation has settled once its forces are under 0.12 eV/Å and the next step promises under 0.03 eV, or once they are under 0.35 eV/Å and two steps have gained under 0.03 eV.", "check_against_measurements": {"summary": "This method failed its comparison with measurements on such contacts. Against published hole barriers of 38 contacts on bare or terminated diamond, it was 0.62 eV off (root mean square), and 0.31 eV too high on average. The difference between two contacts or terminations was 0.66 eV off, which ties with the 0.67 eV of predicting none. Compounds and interface energies are unchecked. That comparison came before terminated faces were made to keep their order, and a rerun of most of those cases was no better. The calculated gap is 5.30 eV, against a measured 5.47 (as quoted by Baumann and Nemanich, Journal of Applied Physics 83, 2072, 1998). So these values are this method's, and aren't known to be a real contact's.", "properties": {}}, "notes": ["with one cell, the barrier is that of the arrangement found, and another search could give a different one", "the interface energy includes the added atoms' binding, against their own gas or crystal, so it can be negative", "every interface is clean and at 0 K; the search lets the outer 3 to 4 Å of each crystal mix, which for a reactive metal can take up most or all of the contact, as that may be only 11 Å thick", "the search is short and can miss the lowest arrangement, and the barriers have no image lowering or band bending", "the k-mesh is shifted to leave out the zone's centre, so states at a band's very edge aren't sampled; a negative barrier means that the Fermi level lies in the band, and its size is rough", "VASP supplied the band edges' small steps from the k-mesh to the true extrema, and the spin–orbit shift", "each face has one terminating atom for each of its outer atoms, and the search favoured arrangements that keep that layer on it under the contact"], "caution": "Some of these results are doubtful; see the notes after them.", "electron_barrier_eV": 4.92, "hole_barrier_eV": 0.38, "hse06_band_gap_eV": 5.3, "interface_energy_J_per_m2": -0.37, "interface_energy_with_no_reservoir_J_per_m2": 0.02, "values_are": "means over the cells", "cells_without_a_result": 0, "barrier_standard_error_eV": 0.14, "barrier_standard_error_is": "from the 0.14 eV by which such a contact's cells usually scatter", "chemical_potentials_against_the_elements_eV": {"C": 0.0, "Ti": -0.29, "Sb": -0.87}, "cells": [{"contact_face": "(110)", "contact_strains_percent": [-3.2, -3.2], "area_angstrom2": 35.9, "formula": "C104H16Sb8Ti18", "electron_barrier_eV": 4.92, "hole_barrier_eV": 0.38, "interface_energy_J_per_m2": -0.37, "rough_electron_barriers_at_the_semiconductors_upper_and_lower_faces_from_the_field_in_its_middle_eV": [5.0, 4.85], "k_mesh": [6, 4, 1], "largest_force_eV_per_angstrom": 0.186, "relaxation_settled": true, "thickest_mixed_layer_angstrom": 0.0, "contact_atoms": 26, "contact_atoms_over_3.6_angstrom_from_the_semiconductors": 26, "structure_from_the_learned_potential": {"lattice_angstrom": [[5.035, 0.0, 0.0], [0.0, 7.121, 0.0], [-1.478, 2.235, 34.755]], "species": ["Ti", "Ti", "Ti", "Ti", "Ti", "Ti", "Sb", "Sb", "H", "H", "H", "H", "H", "H", "H", "H", "C", "C", "C", "C", "C", "C", "C", "C", "C", "C", "C", "C", "C", "C", "C", "C", "C", "C", "C", "C", "C", "C", "C", "C", "C", "C", "C", "C", "C", "C", "C", "C", "C", "C", "C", "C", "C", "C", "C", "C", "C", "C", "C", "C", "C", "C", "C", "C", "C", "C", "C", "C", "C", "C", "C", "C", "C", "C", "C", "C", "C", "C", "C", "C", "C", "C", "C", "C", "C", "C", "C", "C", "C", "C", "C", "C", "C", "C", "C", "C", "C", "C", "C", "C", "C", "C", "C", "C", "C", "C", "C", "C", "C", "C", "C", "C", "C", "C", "C", "C", "C", "C", "C", "C", "H", "H", "H", "H", "H", "H", "H", "H", "Sb", "Sb", "Ti", "Ti", "Ti", "Ti", "Ti", "Ti", "Sb", "Sb", "Ti", "Ti", "Ti", "Ti", "Ti", "Ti", "Sb", "Sb"], "cartesian_positions_angstrom": [[1.4, 3.815, -15.095], [3.911, 5.591, -15.092], [0.137, 1.142, -14.199], [2.656, 1.142, -14.201], [3.912, 3.694, -13.263], [1.397, 5.714, -13.254], [1.396, 2.954, -12.363], [3.916, 6.456, -12.359], [1.268, 5.027, -9.073], [2.52, 6.548, -9.059], [2.516, 2.982, -9.067], [-0.003, 6.544, -9.059], [1.259, 1.48, -9.062], [0.006, 2.99, -9.068], [3.774, 1.474, -9.057], [3.779, 5.037, -9.066], [2.519, 3.579, -8.153], [1.255, 0.878, -8.152], [5.036, 3.584, -8.152], [2.511, 0.021, -8.143], [-0.002, 0.02, -8.146], [1.262, 4.436, -8.156], [3.771, 0.872, -8.146], [3.776, 4.438, -8.153], [2.514, 2.669, -6.919], [1.258, 5.341, -6.923], [-0.005, 2.672, -6.92], [3.773, 1.783, -6.917], [2.516, 6.229, -6.916], [0.001, 6.232, -6.913], [1.254, 1.785, -6.92], [3.776, 5.345, -6.919], [2.518, 3.563, -5.663], [3.774, 4.459, -5.659], [1.259, 4.456, -5.662], [2.518, 7.123, -5.659], [3.78, 0.891, -5.66], [5.033, 3.566, -5.661], [1.26, 0.895, -5.661], [5.039, 7.124, -5.657], [3.78, 5.344, -4.402], [2.52, 2.674, -4.408], [1.26, 5.341, -4.404], [1.259, 1.784, -4.405], [2.52, 6.232, -4.402], [5.036, 2.675, -4.407], [3.778, 1.782, -4.404], [0.002, 6.232, -4.408], [0.0, 0.0, -3.147], [3.777, 4.451, -3.147], [0.0, 3.561, -3.147], [3.777, 0.89, -3.147], [2.518, 0.0, -3.147], [1.259, 4.451, -3.147], [2.518, 3.561, -3.147], [1.259, 0.89, -3.147], [1.259, 1.78, -1.888], [0.0, 6.231, -1.888], [1.259, 5.341, -1.888], [0.0, 2.67, -1.888], [3.777, 1.78, -1.888], [2.518, 6.231, -1.888], [3.777, 5.341, -1.888], [2.518, 2.67, -1.888], [2.518, 3.561, -0.629], [1.259, 0.89, -0.629], [2.518, 0.0, -0.629], [1.259, 4.451, -0.629], [0.0, 3.561, -0.629], [3.777, 0.89, -0.629], [0.0, 0.0, -0.629], [3.777, 4.451, -0.629], [3.777, 5.341, 0.629], [2.518, 2.67, 0.629], [3.777, 1.78, 0.629], [2.518, 6.231, 0.629], [1.259, 5.341, 0.629], [0.0, 2.67, 0.629], [1.259, 1.78, 0.629], [0.0, 6.231, 0.629], [0.0, 0.0, 1.888], [3.777, 4.451, 1.888], [0.0, 3.561, 1.888], [3.777, 0.89, 1.888], [2.518, 0.0, 1.888], [1.259, 4.451, 1.888], [2.518, 3.561, 1.888], [1.259, 0.89, 1.888], [1.259, 1.78, 3.147], [0.0, 6.231, 3.147], [1.259, 5.341, 3.147], [0.0, 2.67, 3.147], [3.777, 1.78, 3.147], [2.518, 6.231, 3.147], [3.777, 5.341, 3.147], [2.518, 2.67, 3.147], [1.266, 4.451, 4.406], [3.782, 4.45, 4.408], [2.525, 3.559, 4.405], [2.526, 0.001, 4.406], [5.042, -0.0, 4.402], [3.784, 0.894, 4.41], [1.266, 0.894, 4.41], [5.04, 3.56, 4.406], [2.527, 6.232, 5.663], [3.786, 5.342, 5.664], [3.785, 1.785, 5.667], [5.043, 6.231, 5.662], [1.267, 5.342, 5.667], [1.268, 1.784, 5.667], [2.526, 2.672, 5.666], [5.045, 2.671, 5.664], [2.531, 0.025, 6.888], [3.79, 0.875, 6.895], [0.012, 0.02, 6.892], [1.271, 0.872, 6.891], [3.789, 4.428, 6.888], [0.013, 3.578, 6.894], [1.272, 4.429, 6.89], [2.53, 3.575, 6.898], [2.535, 6.549, 7.805], [0.008, 2.978, 7.806], [0.012, 6.544, 7.804], [3.791, 5.028, 7.799], [3.796, 1.468, 7.812], [1.263, 1.468, 7.806], [1.272, 5.029, 7.802], [2.534, 2.98, 7.814], [4.96, 1.566, 11.144], [2.442, 5.19, 11.144], [2.442, 0.83, 12.045], [4.961, 5.926, 12.042], [3.699, 3.38, 12.983], [1.181, 3.378, 12.984], [4.953, 0.707, 13.88], [2.436, 6.05, 13.881], [4.954, 5.155, 14.872], [2.437, 1.599, 14.872], [4.956, 2.452, 15.865], [2.436, 4.303, 15.866], [3.696, 6.94, 16.77], [1.178, 6.937, 16.772], [4.953, 4.301, 17.676], [2.436, 2.452, 17.678], [4.952, 1.597, 18.669], [2.436, 5.155, 18.667]]}, "structure_relaxed_in_r2scan": {"lattice_angstrom": [[5.035, 0.0, 0.0], [0.0, 7.121, 0.0], [-1.477, 2.253, 34.655]], "species": ["Ti", "Ti", "Ti", "Ti", "Ti", "Ti", "Sb", "Sb", "H", "H", "H", "H", "H", "H", "H", "H", "C", "C", "C", "C", "C", "C", "C", "C", "C", "C", "C", "C", "C", "C", "C", "C", "C", "C", "C", "C", "C", "C", "C", "C", "C", "C", "C", "C", "C", "C", "C", "C", "C", "C", "C", "C", "C", "C", "C", "C", "C", "C", "C", "C", "C", "C", "C", "C", "C", "C", "C", "C", "C", "C", "C", "C", "C", "C", "C", "C", "C", "C", "C", "C", "C", "C", "C", "C", "C", "C", "C", "C", "C", "C", "C", "C", "C", "C", "C", "C", "C", "C", "C", "C", "C", "C", "C", "C", "C", "C", "C", "C", "C", "C", "C", "C", "C", "C", "C", "C", "C", "C", "C", "C", "H", "H", "H", "H", "H", "H", "H", "H", "Sb", "Sb", "Ti", "Ti", "Ti", "Ti", "Ti", "Ti", "Sb", "Sb", "Ti", "Ti", "Ti", "Ti", "Ti", "Ti", "Sb", "Sb"], "cartesian_positions_angstrom": [[1.399, 3.81, -14.984], [3.916, 5.563, -14.984], [0.139, 1.126, -14.139], [2.657, 1.126, -14.14], [3.916, 3.686, -13.156], [1.397, 5.688, -13.157], [1.398, 2.934, -12.275], [3.915, 6.439, -12.276], [1.261, 5.021, -9.076], [2.519, 6.545, -9.071], [2.517, 2.984, -9.066], [-0.004, 6.54, -9.065], [1.253, 1.464, -9.076], [0.001, 2.989, -9.074], [3.779, 1.462, -9.072], [3.775, 5.024, -9.075], [2.517, 3.579, -8.152], [1.259, 0.872, -8.157], [5.036, 3.578, -8.155], [2.517, 0.018, -8.156], [-0.002, 0.018, -8.153], [1.259, 4.434, -8.156], [3.774, 0.87, -8.155], [3.777, 4.434, -8.156], [2.515, 2.667, -6.92], [1.258, 5.344, -6.923], [-0.001, 2.668, -6.923], [3.775, 1.784, -6.925], [2.518, 6.23, -6.928], [-0.0, 6.229, -6.919], [1.257, 1.783, -6.925], [3.777, 5.344, -6.923], [2.517, 3.559, -5.663], [3.775, 4.45, -5.664], [1.261, 4.452, -5.662], [2.516, 7.122, -5.665], [3.777, 0.89, -5.664], [5.036, 3.561, -5.663], [1.257, 0.889, -5.667], [5.035, 7.121, -5.663], [3.777, 5.34, -4.405], [2.517, 2.67, -4.407], [1.262, 5.343, -4.405], [1.257, 1.777, -4.407], [2.52, 6.234, -4.408], [5.034, 2.672, -4.405], [3.776, 1.78, -4.408], [0.001, 6.232, -4.406], [0.0, 0.0, -3.147], [3.777, 4.451, -3.147], [0.0, 3.561, -3.147], [3.777, 0.89, -3.147], [2.518, 0.0, -3.147], [1.259, 4.451, -3.147], [2.518, 3.561, -3.147], [1.259, 0.89, -3.147], [1.259, 1.78, -1.888], [0.0, 6.231, -1.888], [1.259, 5.341, -1.888], [0.0, 2.67, -1.888], [3.777, 1.78, -1.888], [2.518, 6.231, -1.888], [3.777, 5.341, -1.888], [2.518, 2.67, -1.888], [2.518, 3.561, -0.629], [1.259, 0.89, -0.629], [2.518, 0.0, -0.629], [1.259, 4.451, -0.629], [0.0, 3.561, -0.629], [3.777, 0.89, -0.629], [0.0, 0.0, -0.629], [3.777, 4.451, -0.629], [3.777, 5.341, 0.629], [2.518, 2.67, 0.629], [3.777, 1.78, 0.629], [2.518, 6.231, 0.629], [1.259, 5.341, 0.629], [0.0, 2.67, 0.629], [1.259, 1.78, 0.629], [0.0, 6.231, 0.629], [0.0, 0.0, 1.888], [3.777, 4.451, 1.888], [0.0, 3.561, 1.888], [3.777, 0.89, 1.888], [2.518, 0.0, 1.888], [1.259, 4.451, 1.888], [2.518, 3.561, 1.888], [1.259, 0.89, 1.888], [1.259, 1.78, 3.147], [0.0, 6.231, 3.147], [1.259, 5.341, 3.147], [0.0, 2.67, 3.147], [3.777, 1.78, 3.147], [2.518, 6.231, 3.147], [3.777, 5.341, 3.147], [2.518, 2.67, 3.147], [1.26, 4.452, 4.404], [3.777, 4.452, 4.404], [2.518, 3.557, 4.406], [2.519, -0.0, 4.408], [5.036, -0.001, 4.406], [3.778, 0.892, 4.405], [1.258, 0.893, 4.403], [5.037, 3.557, 4.408], [2.518, 6.228, 5.668], [3.775, 5.344, 5.664], [3.778, 1.784, 5.665], [5.036, 6.226, 5.664], [1.261, 5.342, 5.666], [1.26, 1.783, 5.668], [2.519, 2.668, 5.67], [5.036, 2.669, 5.67], [2.519, 0.019, 6.896], [3.777, 0.874, 6.899], [0.002, 0.02, 6.895], [1.262, 0.873, 6.901], [3.778, 4.431, 6.892], [0.0, 3.578, 6.9], [1.26, 4.431, 6.895], [2.521, 3.578, 6.9], [2.523, 6.555, 7.818], [-0.005, 2.985, 7.816], [-0.002, 6.552, 7.814], [3.777, 5.029, 7.805], [3.781, 1.466, 7.816], [1.259, 1.464, 7.818], [1.261, 5.026, 7.81], [2.527, 2.98, 7.814], [4.955, 1.571, 11.08], [2.438, 5.187, 11.081], [2.437, 0.819, 11.962], [4.956, 5.938, 11.965], [3.696, 3.379, 12.947], [1.179, 3.379, 12.947], [4.955, 0.696, 13.79], [2.438, 6.062, 13.791], [4.955, 5.167, 14.828], [2.437, 1.591, 14.827], [4.955, 2.449, 15.83], [2.438, 4.308, 15.831], [3.697, 6.941, 16.732], [1.179, 6.938, 16.733], [4.957, 4.308, 17.634], [2.439, 2.45, 17.634], [4.957, 1.592, 18.636], [2.439, 5.167, 18.637]]}}], "notes_on_the_results": {"notes": ["at hole barriers under 0.59 eV the Fermi level is inside r²SCAN's own valence band, whose holes may hold the barrier up", "the search could add or remove atoms at the chemical potentials given, as if from a reservoir, and the interface energy includes what that gained; had the two crystals been their only source, with pure elements left over, the same cells would give 0.02 J/m², or less if those elements reacted in turn"]}, "run_times": ["structure search with the learned potential PET-MAD, 3 runs (146 to 232 atoms): 1,019 to 2,201 s each on 16 vCPUs (AMD EPYC).", "r²SCAN relaxation in our DFT code (146 atoms): 168 s on 16 vCPUs (AMD EPYC).", "r²SCAN single point in our DFT code (146 atoms): 253 s on 16 vCPUs (AMD EPYC)."]}